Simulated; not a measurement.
{"formula": "CdC10N2H8Br2", "space_group": "Cmmm", "property": "infrared spectrum", "method": {"name": "r²SCAN+rVV10, from the harmonic vibrations at Γ and the Born charges, with the response to a field in r²SCAN", "program": "dft", "known_error": "In our tests of r²SCAN on 200 measured infrared and Raman lines of 41 crystals, half of the frequencies were within 1.6% and nine in ten within 7%, soft ones worst, but no intensity was compared with a measurement."}, "notes": ["By symmetry, the optical modes are 11Ag + 11B1g + 6B2g + 5B3g, seen in Raman spectra alone; 7B1u + 11B2u + 11B3u, seen in infrared spectra alone; and 4Au, seen in neither.", "Only a few kinds of bond are examined in naming a mode's motion, so it may also stretch others.", "The lines are at their harmonic, transverse frequencies, and a negative one is imaginary. Stability away from Γ wasn't calculated. Intensities are areas, averaged over directions and for a mole of the formula as it's written. A relative one has the largest as 100, and is null where symmetry forbids the line. Brackets give the direction of the field that is absorbed. Only the main shares of the kinetic energy are given.", "Harmonic stretches of bonds to H lie several per cent above the real ones.", "The remaining notes are on the crystal's structure and ground state.", "The gap in r²SCAN+rVV10 is typically 20 to 30% too narrow, by our tests."], "caution": "Some of these results are doubtful; see the notes after them.", "values": {"infrared_active_lines": 29, "strongest_line_cm-1": null, "as_calculated_for_the_unstable_structure": {"strongest_line_cm-1": 1640, "its_intensity_km_per_mol": 356, "total_intensity_km_per_mol": 1676, "highest_polar_longitudinal_frequency_cm-1": 3205, "lines": [{"frequency_cm-1": -63, "symmetry": "Au", "relative_intensity": null, "raman_active": false, "kinetic_energy": "C 76%, H 24%", "motion": "bends C₁₀H₈N₂ groups"}, {"frequency_cm-1": -52, "symmetry": "B3g", "relative_intensity": null, "raman_active": true, "kinetic_energy": "C 77%, H 23%", "motion": "turns C₁₀H₈N₂ groups"}, {"frequency_cm-1": 59, "symmetry": "B1u (∥ c)", "relative_intensity": 0, "raman_active": false, "kinetic_energy": "C 55%, Cd 34%"}, {"frequency_cm-1": 64, "symmetry": "B1g", "relative_intensity": null, "raman_active": true, "kinetic_energy": "Br 96%"}, {"frequency_cm-1": 75, "symmetry": "B2g", "relative_intensity": null, "raman_active": true, "kinetic_energy": "C 65%, N 29%", "motion": "turns C₁₀H₈N₂ groups"}, {"frequency_cm-1": 84, "symmetry": "B3g", "relative_intensity": null, "raman_active": true, "kinetic_energy": "Br 100%"}, {"frequency_cm-1": 89, "symmetry": "B3u (∥ a)", "relative_intensity": 12, "raman_active": false, "kinetic_energy": "Br 62%, Cd 23%"}, {"frequency_cm-1": 94, "symmetry": "B2u (∥ b)", "relative_intensity": 0, "raman_active": false, "kinetic_energy": "C 55%, Br 19%, Cd 16%", "motion": "shifts C₁₀H₈N₂ groups"}, {"frequency_cm-1": 111, "symmetry": "B1u (∥ c)", "relative_intensity": 35, "raman_active": false, "kinetic_energy": "Br 46%, Cd 39%"}, {"frequency_cm-1": 126, "symmetry": "Ag", "relative_intensity": null, "raman_active": true, "kinetic_energy": "Br 100%"}, {"frequency_cm-1": 144, "symmetry": "B1g", "relative_intensity": null, "raman_active": true, "kinetic_energy": "C 59%, N 30%", "motion": "turns C₁₀H₈N₂ groups"}, {"frequency_cm-1": 146, "symmetry": "B1u (∥ c)", "relative_intensity": 0, "raman_active": false, "kinetic_energy": "N 41%, C 40%", "motion": "bends C₁₀H₈N₂ groups"}, {"frequency_cm-1": 153, "symmetry": "B2u (∥ b)", "relative_intensity": 22, "raman_active": false, "kinetic_energy": "Cd 54%, Br 44%"}, {"frequency_cm-1": 183, "symmetry": "B3u (∥ a)", "relative_intensity": 12, "raman_active": false, "kinetic_energy": "Cd 51%, C 40%"}, {"frequency_cm-1": 238, "symmetry": "B2u (∥ b)", "relative_intensity": 3, "raman_active": false, "kinetic_energy": "C 62%, N 22%", "motion": "bends C₁₀H₈N₂ groups"}, {"frequency_cm-1": 250, "symmetry": "B2g", "relative_intensity": null, "raman_active": true, "kinetic_energy": "C 55%, N 35%", "motion": "bends C₁₀H₈N₂ groups"}, {"frequency_cm-1": 368, "symmetry": "Au", "relative_intensity": null, "raman_active": false, "kinetic_energy": "C 64%, H 36%", "motion": "bends C₁₀H₈N₂ groups"}, {"frequency_cm-1": 374, "symmetry": "Ag", "relative_intensity": null, "raman_active": true, "kinetic_energy": "C 66%, N 28%", "motion": "bends C₁₀H₈N₂ groups"}, {"frequency_cm-1": 382, "symmetry": "B3g", "relative_intensity": null, "raman_active": true, "kinetic_energy": "C 66%, H 34%", "motion": "bends C₁₀H₈N₂ groups"}, {"frequency_cm-1": 437, "symmetry": "B1g", "relative_intensity": null, "raman_active": true, "kinetic_energy": "C 82%, H 15%", "motion": "bends C₁₀H₈N₂ groups"}, {"frequency_cm-1": 456, "symmetry": "B1u (∥ c)", "relative_intensity": 26, "raman_active": false, "kinetic_energy": "C 55%, N 26%, H 18%", "motion": "bends C₁₀H₈N₂ groups"}, {"frequency_cm-1": 558, "symmetry": "B2g", "relative_intensity": null, "raman_active": true, "kinetic_energy": "C 47%, H 39%", "motion": "bends C₁₀H₈N₂ groups"}, {"frequency_cm-1": 641, "symmetry": "B3u (∥ a)", "relative_intensity": 32, "raman_active": false, "kinetic_energy": "C 66%, N 28%", "motion": "bends C₁₀H₈N₂ groups"}, {"frequency_cm-1": 668, "symmetry": "B1g", "relative_intensity": null, "raman_active": true, "kinetic_energy": "C 90%", "motion": "bends C₁₀H₈N₂ groups"}, {"frequency_cm-1": 693, "symmetry": "B2u (∥ b)", "relative_intensity": 0, "raman_active": false, "kinetic_energy": "C 91%", "motion": "bends C₁₀H₈N₂ groups"}, {"frequency_cm-1": 739, "symmetry": "B2g", "relative_intensity": null, "raman_active": true, "kinetic_energy": "C 42%, H 36%, N 22%", "motion": "bends C₁₀H₈N₂ groups"}, {"frequency_cm-1": 745, "symmetry": "B1u (∥ c)", "relative_intensity": 7, "raman_active": false, "kinetic_energy": "C 63%, H 20%, N 18%", "motion": "bends C₁₀H₈N₂ groups"}, {"frequency_cm-1": 786, "symmetry": "Ag", "relative_intensity": null, "raman_active": true, "kinetic_energy": "C 73%, N 18%"}, {"frequency_cm-1": 804, "symmetry": "B1u (∥ c)", "relative_intensity": 64, "raman_active": false, "kinetic_energy": "H 76%, C 20%", "motion": "bends C₁₀H₈N₂ groups"}, {"frequency_cm-1": 842, "symmetry": "Au", "relative_intensity": null, "raman_active": false, "kinetic_energy": "H 76%, C 24%", "motion": "bends C₁₀H₈N₂ groups"}, {"frequency_cm-1": 855, "symmetry": "B2g", "relative_intensity": null, "raman_active": true, "kinetic_energy": "C 60%, H 40%", "motion": "bends C₁₀H₈N₂ groups"}, {"frequency_cm-1": 856, "symmetry": "B3g", "relative_intensity": null, "raman_active": true, "kinetic_energy": "H 78%, C 22%", "motion": "bends C₁₀H₈N₂ groups"}, {"frequency_cm-1": 964, "symmetry": "B2g", "relative_intensity": null, "raman_active": true, "kinetic_energy": "H 67%, C 32%", "motion": "bends C₁₀H₈N₂ groups"}, {"frequency_cm-1": 967, "symmetry": "B1u (∥ c)", "relative_intensity": 1, "raman_active": false, "kinetic_energy": "H 73%, C 27%", "motion": "bends C₁₀H₈N₂ groups"}, {"frequency_cm-1": 977, "symmetry": "Au", "relative_intensity": null, "raman_active": false, "kinetic_energy": "H 64%, C 36%", "motion": "bends C₁₀H₈N₂ groups"}, {"frequency_cm-1": 983, "symmetry": "B3g", "relative_intensity": null, "raman_active": true, "kinetic_energy": "H 66%, C 34%", "motion": "bends C₁₀H₈N₂ groups"}, {"frequency_cm-1": 1028, "symmetry": "B3u (∥ a)", "relative_intensity": 15, "raman_active": false, "kinetic_energy": "C 62%, N 31%", "motion": "stretches C–C symmetrically"}, {"frequency_cm-1": 1035, "symmetry": "Ag", "relative_intensity": null, "raman_active": true, "kinetic_energy": "C 59%, N 34%"}, {"frequency_cm-1": 1061, "symmetry": "B3u (∥ a)", "relative_intensity": 7, "raman_active": false, "kinetic_energy": "C 81%", "motion": "bends C₁₀H₈N₂ groups"}, {"frequency_cm-1": 1099, "symmetry": "B3u (∥ a)", "relative_intensity": 16, "raman_active": false, "kinetic_energy": "H 51%, C 40%", "motion": "bends C₁₀H₈N₂ groups"}, {"frequency_cm-1": 1120, "symmetry": "Ag", "relative_intensity": null, "raman_active": true, "kinetic_energy": "C 54%, H 35%"}, {"frequency_cm-1": 1128, "symmetry": "B1g", "relative_intensity": null, "raman_active": true, "kinetic_energy": "H 67%, C 26%", "motion": "bends C₁₀H₈N₂ groups"}, {"frequency_cm-1": 1158, "symmetry": "B2u (∥ b)", "relative_intensity": 1, "raman_active": false, "kinetic_energy": "H 49%, C 43%"}, {"frequency_cm-1": 1239, "symmetry": "B3u (∥ a)", "relative_intensity": 23, "raman_active": false, "kinetic_energy": "H 80%, C 19%", "motion": "bends C₁₀H₈N₂ groups"}, {"frequency_cm-1": 1284, "symmetry": "Ag", "relative_intensity": null, "raman_active": true, "kinetic_energy": "H 80%, C 20%", "motion": "bends C₁₀H₈N₂ groups"}, {"frequency_cm-1": 1304, "symmetry": "B2u (∥ b)", "relative_intensity": 0, "raman_active": false, "kinetic_energy": "C 66%, H 21%"}, {"frequency_cm-1": 1308, "symmetry": "Ag", "relative_intensity": null, "raman_active": true, "kinetic_energy": "C 77%, H 22%", "motion": "stretches C–C"}, {"frequency_cm-1": 1317, "symmetry": "B1g", "relative_intensity": null, "raman_active": true, "kinetic_energy": "C 70%, N 29%", "motion": "stretches C–N antisymmetrically"}, {"frequency_cm-1": 1372, "symmetry": "B2u (∥ b)", "relative_intensity": 0, "raman_active": false, "kinetic_energy": "H 63%, N 21%, C 16%", "motion": "bends C₁₀H₈N₂ groups"}, {"frequency_cm-1": 1375, "symmetry": "B1g", "relative_intensity": null, "raman_active": true, "kinetic_energy": "H 74%, C 24%", "motion": "bends C₁₀H₈N₂ groups"}, {"frequency_cm-1": 1442, "symmetry": "B2u (∥ b)", "relative_intensity": 48, "raman_active": false, "kinetic_energy": "C 52%, H 45%"}, {"frequency_cm-1": 1467, "symmetry": "B1g", "relative_intensity": null, "raman_active": true, "kinetic_energy": "C 47%, H 40%", "motion": "stretches C–C"}, {"frequency_cm-1": 1518, "symmetry": "B3u (∥ a)", "relative_intensity": 7, "raman_active": false, "kinetic_energy": "C 48%, H 47%"}, {"frequency_cm-1": 1556, "symmetry": "Ag", "relative_intensity": null, "raman_active": true, "kinetic_energy": "C 52%, H 43%"}, {"frequency_cm-1": 1569, "symmetry": "B2u (∥ b)", "relative_intensity": 16, "raman_active": false, "kinetic_energy": "C 70%, N 18%"}, {"frequency_cm-1": 1600, "symmetry": "B1g", "relative_intensity": null, "raman_active": true, "kinetic_energy": "C 82%", "motion": "stretches C–C"}, {"frequency_cm-1": 1640, "symmetry": "B3u (∥ a)", "relative_intensity": 100, "raman_active": false, "kinetic_energy": "C 85%", "motion": "stretches C–C antisymmetrically"}, {"frequency_cm-1": 1643, "symmetry": "Ag", "relative_intensity": null, "raman_active": true, "kinetic_energy": "C 82%", "motion": "stretches C–C antisymmetrically"}, {"frequency_cm-1": 3173, "symmetry": "B1g", "relative_intensity": null, "raman_active": true, "kinetic_energy": "H 92%", "motion": "stretches C–H"}, {"frequency_cm-1": 3173, "symmetry": "B3u (∥ a)", "relative_intensity": 0, "raman_active": false, "kinetic_energy": "H 92%", "motion": "stretches C–H"}, {"frequency_cm-1": 3174, "symmetry": "B2u (∥ b)", "relative_intensity": 6, "raman_active": false, "kinetic_energy": "H 92%", "motion": "stretches C–H"}, {"frequency_cm-1": 3175, "symmetry": "Ag", "relative_intensity": null, "raman_active": true, "kinetic_energy": "H 92%", "motion": "stretches C–H"}, {"frequency_cm-1": 3190, "symmetry": "B1g", "relative_intensity": null, "raman_active": true, "kinetic_energy": "H 91%", "motion": "stretches C–H"}, {"frequency_cm-1": 3191, "symmetry": "B3u (∥ a)", "relative_intensity": 0, "raman_active": false, "kinetic_energy": "H 91%", "motion": "stretches C–H"}, {"frequency_cm-1": 3204, "symmetry": "Ag", "relative_intensity": null, "raman_active": true, "kinetic_energy": "H 92%", "motion": "stretches C–H"}, {"frequency_cm-1": 3204, "symmetry": "B2u (∥ b)", "relative_intensity": 13, "raman_active": false, "kinetic_energy": "H 92%", "motion": "stretches C–H"}]}}, "structure": {"cell": {"a": 11.742, "b": 12.521, "c": 3.831}, "sites": [["N", "4g", 0.1985, 0, 0], ["H", "8p", 0.084, 0.3275, 0], ["H", "8p", 0.2064, 0.1639, 0], ["Cd", "2a", 0, 0, 0], ["C", "4g", 0.4371, 0, 0], ["C", "8p", 0.1252, 0.4048, 0], ["C", "8p", 0.2429, 0.4085, 0], ["Br", "4j", 0, 0.1617, 0.5]], "relaxed_in": "r²SCAN+rVV10", "starting_structure": "a measured one from the Crystallography Open Database"}, "ground_state": {"method": "r²SCAN+rVV10", "program": "dft", "energy_above_hull_meV_per_atom": 193, "magnetic_order": "none"}, "notes_on_the_results": {"notes": ["No line or strength counts as a value, since the structure is unstable.", "The Born charges, as means over directions and each element's atoms, are −0.82 for N, 0.14 for H, 2.58 for Cd, 0.05 for C and −1.24 for Br. A line's dipole needn't follow from the mean Born charges, since their principal values run from −1.44 to −0.47 for N, from −0.75 to 0.62 for C and from −1.48 to −0.90 for Br.", "An imaginary frequency means that in r²SCAN+rVV10 the crystal would distort along that vibration. Moving the atoms along the vibration at 63i cm⁻¹ would lower the space group to C222."]}, "run_times": {"this_property": ["r²SCAN+rVV10 finite-difference Γ-point phonons with their ground state (23 atoms, 64 k-points): 77 s on 16 vCPUs (AMD EPYC).", "r²SCAN DFPT permittivity and Born charges with their ground state (23 atoms, 64 k-points, further k-points of its own for the field's response): 17 s on 16 vCPUs (AMD EPYC).", "Together these used 25 vCPU-minutes."]}}